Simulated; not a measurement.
{"title": "On fluorinated bixbyite In₂O₃(111), with 3.4 F per nm², AlCl₃ hands one Cl to one In atom, and leaves with one of the surface's halogen atoms", "sort": "barrier of a ligand exchange", "process": "A model of a step in thermal atomic layer etching. Materials and reagents are varied systematically, so this pair needn't be a known or workable etch.", "equation": "F* + AlCl₃ → Cl* + AlFCl₂", "notation": "A star marks what is bound to the surface. Each gas is the one written molecule, though some would condense or form dimers, as those of Al and Ga do strongly.", "surface": "fluorinated bixbyite In₂O₃(111), with 3.4 F per nm². The reacting atom is one of the top In atoms, chosen for its bonds to F. It starts with 3 O and 3 F as neighbours, of which no F is terminal. Only paths that hand the ligand to that atom were searched.", "series": [{"series": "On fluorides and fluorinated surfaces, AlCl₃ hands one Cl to a metal atom, and leaves with one of the surface's halogen atoms", "what_changes": "the surface", "here": "fluorinated bixbyite In₂O₃(111), with 3.4 F per nm²"}, {"series": "On fluorinated bixbyite In₂O₃(111), with 3.4 F per nm², a reagent hands one Cl to one In atom, and leaves with one of the surface's halogen atoms", "what_changes": "the reagent", "here": "AlCl₃"}, {"series": "On fluorinated bixbyite In₂O₃(111), with 3.4 F per nm², MCl₃ hands one Cl to one In atom, and leaves with one of the surface's halogen atoms", "what_changes": "the central atom M", "here": "Al"}, {"series": "On fluorinated bixbyite In₂O₃(111), with 3.4 F per nm², a compound of Al hands one Cl to one In atom, and leaves with one of the surface's halogen atoms", "what_changes": "the ligands that stay", "here": "AlCl₃"}, {"series": "On fluorinated bixbyite In₂O₃(111), with 3.4 F per nm², AlL₃ hands one L to one In atom, and leaves with one of the surface's halogen atoms", "what_changes": "the ligand L", "here": "Cl"}], "method": {"slab": "The slab was cut from the bulk crystal, with 3 trilayers, of which the lowest is held. Some of the top layer's O were each exchanged for two F, at places that were sought with the learned potential PET-MAD and ranked in r²SCAN+rVV10. Its back has the same ending, which is held too. For this record DFT relaxed all but the 43 held atoms of the slab's 126 (In₄₈O₆₆F₁₂), in a periodic cell of 14.32 by 14.32 Å at 120° (1.78 nm²) that is 25 Å high.", "dft": "Plane-wave PAW DFT, with a cutoff of 570 eV (around which the plane waves fade out), a 2×2 mesh of k-points shifted from Γ by 0.5 and 0.5 of a step, Gaussian smearing of 0.02 eV and a dipole correction. Each gas is one molecule in a box, at the same cutoff. Structures were converged on r²SCAN+rVV10's own forces, to 0.03 eV/Å unless a doubt says otherwise, by our optimiser, in which a learned potential only chooses the next point. Each energy is then a single point with a search for lower electronic states, magnetic ones included. The values in HSE06-D3(BJ), rev-vdW-DF2, RPBE and ωB97M-V are such single points on r²SCAN+rVV10's structures, and not those methods' own minima or saddles. RPBE has no dispersion term, so can put a state that dispersion binds, as it does a large adsorbed molecule, far too high.", "search": "Paths were searched with the potential PET-MAD (PET-MAD-S 1.6, learned from r²SCAN without spin), with D3(BJ) added. From 36 choices of reacting atoms it relaxed 193 poses with the bonds half made, tried to climb from 26 of them to saddles, and drove the bonds from 20 other starts, and found 16 paths, repeats included. The choices were of these sorts: Al goes to a bridging F of the same In atom; Al goes to a bridging F that isn't bonded to that In atom. 5 of the lowest paths were then tried in the DFT run that was kept. The record gives one that runs downhill from the gas if there is one, and otherwise the lowest, preferring those without side reactions. Each saddle has a negative curvature in DFT, and was followed down on both sides. A lower path, or another reaction altogether, may exist. Any barrier between the gas and the path's start wasn't searched for in DFT. Where a path's products lie above its saddle, it was ranked mostly by their energy in the potential. The potential also searched for deeper bound states, from about 30 starts in which the ligand had already passed. DFT relaxed the deeper bound state itself from a given start, which one of this case's own DFT runs had met and passed over.", "zero_point_terms": "They are harmonic, from the vibrations of 13 atoms at and around the reacting bonds, with all the others held.", "warnings": "The optimiser's points go through the program's interface for dynamics, which can warn of a trajectory's energy whenever the search jumps to an unrelated structure. A real change of electronic state at a given structure shows against its single point, and is then listed as a doubt."}, "known_errors": ["This sort missed our check against the temperatures at which chlorosilanes begin to exchange Cl for F on fluoride powders, which tests only an order. Over 14 cases, the path's highest point over the free reagent in r²SCAN+rVV10 put 16 of 22 like pairs (73%) in the measured order, where the mark was 75% and chance gives 50%. No other reagent or sort of surface was tested. Si(CH₃)₄, which doesn't react, lay above SiCl₄ on 5 of the 5 fluorides that have both values, where the mark was 5 of 6. No single step's measured barrier was found.", "A search with twice the effort and another seed led DFT to a highest saddle or a product over 0.1 eV lower in 8 of 28 repeated cases (by up to 1.19 eV), and to another sort of outcome in 3. On bare oxides alone, it found a lower one in 4 of 7. A finer k-mesh changed 14 cases' energies by 0.003 eV on average (0.4% of their mean size), and by at most 0.01.", "Molecules and crystals passed our check of the changes between like cases, against measured or tabulated enthalpies, which include the vibrations that these energies lack. r²SCAN+rVV10's mean errors, with their shares of the enthalpies' mean size, were 0.17 eV (5%) for 19 sublimations of halides, 0.10 eV (9%) for 13 gaseous dimers and adducts, 0.31 eV (33%) for 9 gas reactions that each exchange two to four F for Cl (half of it from InF₃ alone) and 0.33 eV (35%) for 4 reactions that form gaseous acetylacetonates. In the first two groups its values mostly lie above the enthalpies. On r²SCAN+rVV10's structures the four shares were 4, 8, 50 and 52% in HSE06-D3(BJ); 11, 10, 39 and 46% in rev-vdW-DF2; 43, 42, 41 and 53% in RPBE; 4, 5, 35 and 24% in ωB97M-V.", "Energies are electronic ones, extrapolated to no smearing, with no zero-point, thermal or entropy terms and no spin–orbit coupling. They hold for this slab and coverage, and the slab's size wasn't varied for this case."], "doubts": ["Some of these results are doubtful; see the notes after them."], "reacting_bonds": {"site_and_mechanism": "Al goes to a bridging F of the same In atom", "bonds_to_form": ["Cl130–In102", "Al127–F122"], "bonds_to_break": ["Al127–Cl130"], "bonds_free_to_break_or_stay": ["F122–In102"]}, "outcome": "Three saddles were found on the path. This path's largest rise is from the path's end to the products apart. Off this path, a larger rise is the leaving molecule's desorption (with any later settling of the surface), after the exchange, from the most strongly bound state that was found.", "values": [{"quantity": "barrier", "definition": "The energy of saddle 2 less that of the adsorbed complex. It's the path's largest rise from a minimum to a later saddle. The path itself starts 1.25 eV above the latter, and no barrier between those two was calculated. Each method takes its own largest such value, among the sound states that it calculated, so in RPBE it's from the adsorbed complex to saddle 1.", "eV": {"r²SCAN+rVV10": 1.68, "HSE06-D3(BJ)": 1.65, "rev-vdW-DF2": 1.5, "RPBE": 1.4, "ωB97M-V": 1.66}, "agreement": "The slab's 4 methods with dispersion span 0.18 eV, or 11% of r²SCAN+rVV10's value.", "zero_point_term_to_add_eV": {"r²SCAN+rVV10": -0.02}}, {"quantity": "saddle's energy from the gas", "definition": "The energy of saddle 2 less that of the reactants apart. It's negative where the saddle lies below the gas's level. Each method takes its own largest such value, among the sound states that it calculated, so in RPBE it's from the reactants apart to saddle 1.", "eV": {"r²SCAN+rVV10": -1.16, "HSE06-D3(BJ)": -1.31, "rev-vdW-DF2": -0.88, "RPBE": 0.01, "ωB97M-V": -1.15}, "agreement": "The slab's 4 methods with dispersion agree on the sign, and span 0.43 eV, or 37% of r²SCAN+rVV10's value.", "zero_point_term_to_add_eV": {"r²SCAN+rVV10": 0.03}}, {"quantity": "reverse barrier", "definition": "The energy of saddle 2 less that of the path's end. It's the largest such rise on the way back from the path's end. Each method takes its own largest such value, among the sound states that it calculated, so in RPBE it's from the path's end to saddle 1.", "eV": {"r²SCAN+rVV10": 2.26, "HSE06-D3(BJ)": 2.28, "rev-vdW-DF2": 2.03, "RPBE": 1.8, "ωB97M-V": 2.27}, "agreement": "The slab's 4 methods with dispersion span 0.25 eV, or 11% of r²SCAN+rVV10's value.", "zero_point_term_to_add_eV": {"r²SCAN+rVV10": -0.03}}, {"quantity": "largest rise", "definition": "Each method's own largest rise from one state to a later one, between the reactants and the products, among the path's states that it calculated. In r²SCAN+rVV10 it's from the path's end to the products apart.", "eV": {"r²SCAN+rVV10": 2.8, "HSE06-D3(BJ)": 2.86, "rev-vdW-DF2": 2.3, "RPBE": 1.4, "ωB97M-V": 2.77}, "agreement": "The slab's 4 methods with dispersion span 0.56 eV, or 20% of r²SCAN+rVV10's value.", "zero_point_term_to_add_eV": {"r²SCAN+rVV10": -0.06}}, {"quantity": "adsorption energy", "definition": "The energy of the adsorbed complex less that of the reactants apart. It's negative where the gas binds. That state is a chemically bound adduct, with Al127–F124 formed. Only places near the reacting sites were searched.", "eV": {"r²SCAN+rVV10": -2.84, "HSE06-D3(BJ)": -2.96, "rev-vdW-DF2": -2.38, "RPBE": -1.39, "ωB97M-V": -2.81}, "agreement": "The slab's 4 methods with dispersion agree on the sign, and span 0.58 eV, or 20% of r²SCAN+rVV10's value. RPBE, without dispersion, has the same sign as r²SCAN+rVV10.", "zero_point_term_to_add_eV": {"r²SCAN+rVV10": 0.05}}, {"quantity": "reaction energy", "definition": "The energy of the products apart less that of the reactants apart. It's negative where the step releases energy. The surface after was relaxed from this path's end, and may not be in its lowest form.", "eV": {"r²SCAN+rVV10": -0.62, "HSE06-D3(BJ)": -0.73, "rev-vdW-DF2": -0.61, "RPBE": -0.4, "ωB97M-V": -0.65}, "agreement": "The slab's 4 methods with dispersion agree on the sign, and span 0.12 eV, or 19% of r²SCAN+rVV10's value. RPBE, without dispersion, has the same sign as r²SCAN+rVV10.", "zero_point_term_to_add_eV": {"r²SCAN+rVV10": 0.01}}, {"quantity": "reaction energy before anything leaves", "definition": "The energy of the path's end less that of the reactants apart.", "eV": {"r²SCAN+rVV10": -3.42, "HSE06-D3(BJ)": -3.59, "rev-vdW-DF2": -2.91, "RPBE": -1.79, "ωB97M-V": -3.42}, "agreement": "The slab's 4 methods with dispersion agree on the sign, and span 0.68 eV, or 20% of r²SCAN+rVV10's value. RPBE, without dispersion, has the same sign as r²SCAN+rVV10.", "zero_point_term_to_add_eV": {"r²SCAN+rVV10": 0.07}}, {"quantity": "desorption energy of what leaves", "definition": "The energy of the products apart less that of the path's end. It includes the surface's relaxation afterwards, and no barrier to it was searched for.", "eV": {"r²SCAN+rVV10": 2.8, "HSE06-D3(BJ)": 2.86, "rev-vdW-DF2": 2.3, "RPBE": 1.39, "ωB97M-V": 2.77}, "agreement": "The slab's 4 methods with dispersion agree on the sign, and span 0.56 eV, or 20% of r²SCAN+rVV10's value. RPBE, without dispersion, has the same sign as r²SCAN+rVV10.", "zero_point_term_to_add_eV": {"r²SCAN+rVV10": -0.06}}, {"quantity": "energy of the deepest bound state that was found", "definition": "From the reactants apart. DFT relaxed it from a given start. The way into it wasn't calculated. In it the exchange is done, and the molecule that is to leave is still adsorbed. It has the bonds In96–Cl130 2.73, In99–Cl129 2.91, In102–Cl129 2.62, In103–F124 2.24, In110–Cl129 2.60, F123–Al127 1.71, F124–Al127 1.71, Al127–Cl128 2.08 and Al127–Cl130 2.18 Å.", "eV": {"r²SCAN+rVV10": -3.62, "HSE06-D3(BJ)": -3.79, "rev-vdW-DF2": -3.09, "RPBE": -1.95, "ωB97M-V": -3.61}, "agreement": "The slab's 4 methods with dispersion agree on the sign, and span 0.70 eV, or 19% of r²SCAN+rVV10's value. RPBE, without dispersion, has the same sign as r²SCAN+rVV10."}, {"quantity": "rise from that state", "definition": "The energy of the leaving gas and the surface after the step, less that state's. It is the leaving molecule's desorption (with any later settling of the surface), after the exchange, from the most strongly bound state that was found. It matters only if the molecule reaches that state. The other values count from the path's own states.", "eV": {"r²SCAN+rVV10": 3.0, "HSE06-D3(BJ)": 3.06, "rev-vdW-DF2": 2.47, "RPBE": 1.55, "ωB97M-V": 2.96}, "agreement": "The slab's 4 methods with dispersion span 0.59 eV, or 20% of r²SCAN+rVV10's value."}], "rate_constants": {"about": "log₁₀ of rates in s⁻¹ over one saddle at one site, by harmonic transition-state theory. Each takes its method's energies, and r²SCAN+rVV10's quantum vibrations of the atoms that the zero-point terms cover, with those under 50 cm⁻¹ raised to that. The spread is that of the methods with dispersion. It isn't the whole error, since tunnelling, other paths, anharmonic motion and the other atoms' entropy are left out. None is given where a barrier is too low for the theory, or from a molecule that the method binds by under 3kT. They haven't been checked against measurements, and aren't rates of growth or etching.", "tables": [{"of": "From the adsorbed complex over saddle 2. The molecule can desorb instead, so this doesn't rank gases by how readily they react. The products lie above this saddle, so the whole step can be far slower.", "rates": [{"celsius": 150, "log10_per_second": {"r²SCAN+rVV10": -6.6, "HSE06-D3(BJ)": -6.3, "rev-vdW-DF2": -4.5, "RPBE": -3.0, "ωB97M-V": -6.4}, "spread_in_decades": 2.1}, {"celsius": 250, "log10_per_second": {"r²SCAN+rVV10": -2.8, "HSE06-D3(BJ)": -2.5, "rev-vdW-DF2": -1.1, "RPBE": 0.2, "ωB97M-V": -2.6}, "spread_in_decades": 1.7}, {"celsius": 350, "log10_per_second": {"r²SCAN+rVV10": -0.2, "HSE06-D3(BJ)": 0.0, "rev-vdW-DF2": 1.2, "RPBE": 2.3, "ωB97M-V": -0.1}, "spread_in_decades": 1.4}]}, {"of": "Backwards from the path's end over saddle 2. The molecule can desorb instead, so this doesn't rank gases by how readily they react.", "rates": [{"celsius": 150, "log10_per_second": {"r²SCAN+rVV10": -13.2, "HSE06-D3(BJ)": -13.5, "rev-vdW-DF2": -10.5, "RPBE": -7.4, "ωB97M-V": -13.4}, "spread_in_decades": 3.0}, {"celsius": 250, "log10_per_second": {"r²SCAN+rVV10": -8.1, "HSE06-D3(BJ)": -8.4, "rev-vdW-DF2": -5.9, "RPBE": -3.4, "ωB97M-V": -8.2}, "spread_in_decades": 2.5}, {"celsius": 350, "log10_per_second": {"r²SCAN+rVV10": -4.6, "HSE06-D3(BJ)": -4.8, "rev-vdW-DF2": -2.8, "RPBE": -0.7, "ωB97M-V": -4.7}, "spread_in_decades": 2.0}]}]}, "notes": ["Where two minima follow each other on the path, the saddle between them wasn't located. They can differ in conformation or in bonding.", "The potential also found a route to the products apart with no saddle, whose top it puts at -0.6 eV, so the gas may be able to leave without crossing this one.", "The bond Al127–F122 is already made at the path's start, so the reagent is chemically bound there, and any barrier to that bond's forming is unknown.", "The first search's path had its top at -1.17 eV from the reactants apart in r²SCAN+rVV10, and a saddle at which none of the step's bonds was clearly changing. So the search was repeated from another seed. That gave a path whose saddles and end reach -1.17 eV, and whose reaction energy is -0.62 eV. It may have had no saddle, or a higher start. It was less sound or not clearly better, so this record gives the first. The first's reaction energy is -0.62 eV."], "states": {"about": "All of these are r²SCAN+rVV10's, unless a key names another method. An atom's number is its place in the cell, and a bonded neighbour is any atom within about 1.3 times the sum of the covalent radii, which at a saddle can be a mere contact. Energies count from the surface before the step, with any arriving gas far away. An imaginary wavenumber is from DFT's curvature along a direction that the optimiser's model gave, so its size is a lower limit. A slab's gap and edges are those of the whole thin slab at its k-points, surface states and underside included, so they aren't the material's own. Those points omit Γ, so they can overstate even the slab's gap, and serve only to compare states. Where a molecule has no bound empty level, its LUMO is a state of its box. The dipole is the whole cell's, and is positive where its positive end is on top.", "in_order": [{"state": "the surface before the step", "is": "a minimum", "lengths_Å": {"F122–In102": 2.22}, "bonded_neighbours_Å": {"In102": "O85 2.11, O86 2.11, O84 2.11, F122 2.22, F123 2.22, F121 2.22", "F122": "In102 2.22, In111 2.29, In101 2.44"}, "bader_charges_e": {"In102": 2.03, "F122": -0.78}, "gap_eV": {"r²SCAN+rVV10": 1.99, "HSE06-D3(BJ)": 2.96}, "band_edges_from_the_vacuum_eV": {"r²SCAN+rVV10": {"highest_filled": -7.25, "lowest_empty": -5.26}, "HSE06-D3(BJ)": {"highest_filled": -7.94, "lowest_empty": -4.98}}, "dipole_e_Å": 0.04}, {"state": "the arriving gas", "is": "a molecule of AlCl₃", "lengths_Å": {"Al127–Cl130": 2.07}, "bonded_neighbours_Å": {"Al127": "Cl129 2.07, Cl130 2.07, Cl128 2.07", "Cl130": "Al127 2.07"}, "bader_charges_e": {"Al127": 2.44, "Cl130": -0.81}, "homo_lumo_gap_eV": {"r²SCAN+rVV10": 6.51, "HSE06-D3(BJ)": 7.14}}, {"state": "the adsorbed complex", "is": "a minimum off the path, the lowest that was found with the gas whole, which may lie at another site", "energy_eV": -2.84, "lengths_Å": {"Al127–Cl130": 2.18, "Al127–F124": 1.7, "Cl130–In110": 2.69}, "bonded_neighbours_Å": {"In110": "O88 2.10, O91 2.12, O120 2.14, O85 2.19, F123 2.35, Cl130 2.69", "F124": "Al127 1.70, In103 2.22", "Al127": "F124 1.70, Cl129 2.07, Cl130 2.18, Cl128 2.18", "Cl130": "Al127 2.18, In110 2.69"}, "bader_charges_e": {"In110": 1.94, "F124": -0.88, "Al127": 2.52, "Cl130": -0.76, "sum over the atoms from the gas": 0.15}, "gap_eV": {"r²SCAN+rVV10": 2.02, "HSE06-D3(BJ)": 2.98}, "dipole_e_Å": -0.25, "other_bonds_since_the_reactants": "In98–Cl128, In110–Cl130 and F124–Al127 formed, and In110–F124 parted"}, {"state": "the path's start", "is": "a minimum", "energy_eV": -1.59, "lengths_Å": {"Cl130–In102": 4.41, "Al127–F122": 1.77, "Al127–Cl130": 2.08, "F122–In102": 2.29}, "other_bonds_since_the_reactants": "In111–Cl128 formed, and In111–F122 parted"}, {"state": "saddle 1", "is": "a saddle", "energy_eV": -1.24, "lengths_Å": {"Cl130–In102": 2.88, "Al127–F122": 1.77, "Al127–Cl130": 2.15, "F122–In102": 2.96}, "angles_deg": {"Al127–Cl130–In102": 99, "F122–In102–Cl130": 59, "Cl130–Al127–F122": 94, "In102–F122–Al127": 106}, "imaginary_wavenumber_per_cm": 32, "bonded_neighbours_Å": {"In102": "O84 2.09, O85 2.11, O86 2.11, F121 2.24, F123 2.26, Cl130 2.88", "F122": "Al127 1.77, In101 2.37, In111 2.41", "Al127": "F122 1.77, Cl129 2.08, Cl128 2.10, Cl130 2.15", "Cl130": "Al127 2.15, In102 2.88"}, "bader_charges_e": {"In102": 1.96, "F122": -0.89, "Al127": 2.5, "Cl130": -0.76}, "gap_eV": {"r²SCAN+rVV10": 1.99, "HSE06-D3(BJ)": 2.95}, "dipole_e_Å": -0.28}, {"state": "intermediate 1", "is": "a minimum", "energy_eV": -1.25, "lengths_Å": {"Cl130–In102": 2.78, "Al127–F122": 1.77, "Al127–Cl130": 2.16, "F122–In102": 3.09}}, {"state": "saddle 2", "is": "a saddle", "energy_eV": -1.16, "lengths_Å": {"Cl130–In102": 2.65, "Al127–F122": 1.74, "Al127–Cl130": 2.21, "F122–In102": 3.46}, "angles_deg": {"Al127–Cl130–In102": 113, "F122–In102–Cl130": 53, "Cl130–Al127–F122": 91, "In102–F122–Al127": 97}, "imaginary_wavenumber_per_cm": 23, "bonded_neighbours_Å": {"In102": "O84 2.09, O86 2.11, O85 2.11, F123 2.24, F121 2.33, Cl130 2.65", "F122": "Al127 1.74, In101 2.26", "Al127": "F122 1.74, Cl128 2.08, Cl129 2.09, Cl130 2.21", "Cl130": "Al127 2.21, In102 2.65"}, "bader_charges_e": {"In102": 1.94, "F122": -0.89, "Al127": 2.51, "Cl130": -0.73}, "gap_eV": {"r²SCAN+rVV10": 1.92, "HSE06-D3(BJ)": 2.91}, "dipole_e_Å": -0.43, "other_bonds_since_the_reactants": "In111–F122 parted"}, {"state": "intermediate 2", "is": "a minimum", "energy_eV": -1.42, "lengths_Å": {"Cl130–In102": 2.73, "Al127–F122": 1.69, "Al127–Cl130": 2.27, "F122–In102": 4.27}, "other_bonds_since_the_reactants": "In111–Cl130 formed, and In111–F122 parted"}, {"state": "intermediate 3", "is": "a minimum", "energy_eV": -1.59, "lengths_Å": {"Cl130–In102": 3.35, "Al127–F122": 1.71, "Al127–Cl130": 2.39, "F122–In102": 6.25}, "other_bonds_since_the_reactants": "In97–F122, In101–Cl130 and In111–Cl130 formed, and In101–F122 and In111–F122 parted"}, {"state": "saddle 3", "is": "a saddle", "energy_eV": -1.53, "lengths_Å": {"Cl130–In102": 3.3, "Al127–F122": 1.72, "Al127–Cl130": 2.48, "F122–In102": 6.44}, "angles_deg": {"Al127–Cl130–In102": 166, "F122–In102–Cl130": 21, "Cl130–Al127–F122": 114, "In102–F122–Al127": 59}, "imaginary_wavenumber_per_cm": 110, "bonded_neighbours_Å": {"In102": "O84 2.06, O85 2.08, O86 2.08, F123 2.18, F121 2.18", "F122": "Al127 1.72, In97 2.23", "Al127": "F122 1.72, Cl128 2.08, Cl129 2.11, Cl130 2.48", "Cl130": "Al127 2.48, In111 2.60, In101 2.95"}, "bader_charges_e": {"In102": 1.97, "F122": -0.87, "Al127": 2.51, "Cl130": -0.73}, "gap_eV": {"r²SCAN+rVV10": 1.9, "HSE06-D3(BJ)": 2.82}, "dipole_e_Å": -0.61, "other_bonds_since_the_reactants": "In97–F122, In101–Cl130 and In111–Cl130 formed, and In101–F122 and In111–F122 parted"}, {"state": "the path's end", "is": "a minimum", "energy_eV": -3.42, "lengths_Å": {"Cl130–In102": 2.52, "Al127–F122": 1.71, "Al127–Cl130": 4.04, "F122–In102": 6.45}, "bonded_neighbours_Å": {"In102": "O84 2.08, O86 2.12, O85 2.12, F123 2.23, F121 2.26, Cl130 2.52", "F122": "Al127 1.71, In97 2.25", "Al127": "F122 1.71, F126 1.71, Cl129 2.07, Cl128 2.14", "Cl130": "In102 2.52, In111 2.73, In101 2.82"}, "bader_charges_e": {"In102": 1.96, "F122": -0.87, "Al127": 2.55, "Cl130": -0.61}, "gap_eV": {"r²SCAN+rVV10": 2.03, "HSE06-D3(BJ)": 3.0}, "dipole_e_Å": -0.28, "other_bonds_since_the_reactants": "In97–F122, In101–Cl130, In104–Cl128, In111–Cl130 and F126–Al127 formed, and In101–F122, In104–F126 and In111–F122 parted"}, {"state": "the surface after the step", "is": "a minimum", "lengths_Å": {"Cl130–In102": 2.62}, "bonded_neighbours_Å": {"In102": "O84 2.09, O86 2.11, O85 2.12, F121 2.23, F123 2.23, Cl130 2.62", "Cl130": "In102 2.62, In111 2.64, In101 2.83"}, "bader_charges_e": {"In102": 1.97, "Cl130": -0.62}, "gap_eV": {"r²SCAN+rVV10": 2.02, "HSE06-D3(BJ)": 2.98}, "band_edges_from_the_vacuum_eV": {"r²SCAN+rVV10": {"highest_filled": -7.27, "lowest_empty": -5.26}, "HSE06-D3(BJ)": {"highest_filled": -7.96, "lowest_empty": -4.98}}, "dipole_e_Å": 0.03, "other_bonds_since_the_reactants": "In101–Cl130 and In111–Cl130 formed"}, {"state": "the leaving gas", "is": "a molecule of AlCl₂F", "lengths_Å": {"Al127–F122": 1.63}, "bonded_neighbours_Å": {"F122": "Al127 1.63", "Al127": "F122 1.63, Cl129 2.06, Cl128 2.06"}, "bader_charges_e": {"F122": -0.87, "Al127": 2.5}, "homo_lumo_gap_eV": {"r²SCAN+rVV10": 6.72, "HSE06-D3(BJ)": 7.36}}]}, "structures": {"about": "Positions in Å of the reacting groups and the atoms that hold them, with the vacuum along +z. The minima and saddles are r²SCAN+rVV10's. The slab is periodic in its plane, so two bonded atoms may be printed a cell apart.", "the path's start": "O84 16.02 1.00 12.26; O85 14.34 -1.93 12.28; O86 12.63 0.91 12.41; In97 9.28 -3.30 13.00; In101 12.54 -3.07 13.09; In102 14.40 0.01 13.10; In104 7.29 0.02 13.32; In111 10.74 0.25 13.56; F121 14.43 1.85 14.33; F122 13.20 -1.24 14.61; F123 16.01 -0.96 14.26; F126 8.93 -0.50 14.64; Al127 12.79 -1.23 16.34; Cl128 11.46 0.46 16.15; Cl129 11.73 -3.02 16.60; Cl130 14.53 -0.86 17.42", "saddle 1": "O84 16.00 1.00 12.31; O85 14.28 -1.86 12.42; O86 12.68 0.88 12.46; In97 9.26 -3.29 12.97; In101 12.51 -3.06 13.08; In102 14.43 0.05 13.31; In104 7.29 0.01 13.30; In111 10.75 0.20 13.46; F121 14.40 2.06 14.31; F122 12.19 -1.33 14.66; F123 16.19 -1.00 14.24; F126 9.01 -0.60 14.56; Al127 12.39 -1.03 16.39; Cl128 10.99 0.52 16.70; Cl129 12.23 -2.82 17.43; Cl130 14.37 -0.22 16.17", "saddle 2": "O84 15.98 0.98 12.32; O85 14.26 -1.87 12.43; O86 12.67 0.88 12.44; In97 9.26 -3.31 12.97; In101 12.51 -3.10 13.08; In102 14.40 0.05 13.31; In104 7.30 0.01 13.31; In111 10.76 0.19 13.42; F121 14.42 2.17 14.27; F122 11.97 -1.84 14.88; F123 16.11 -1.00 14.31; F126 9.08 -0.49 14.62; Al127 12.55 -1.62 16.51; Cl128 10.96 -1.03 17.72; Cl129 13.81 -3.17 17.11; Cl130 13.73 0.13 15.87", "saddle 3": "O84 16.04 1.01 12.26; O85 14.27 -1.89 12.35; O86 12.67 0.92 12.36; In97 9.25 -3.32 13.04; In101 12.52 -3.07 13.07; In102 14.42 0.05 13.09; In104 7.31 0.02 13.31; In111 10.81 0.23 13.40; F121 14.44 1.85 14.33; F122 9.10 -2.89 15.22; F123 15.92 -0.95 14.31; F126 9.16 -0.43 14.68; Al127 10.16 -2.07 16.29; Cl128 9.42 -0.70 17.68; Cl129 11.29 -3.63 17.14; Cl130 12.15 -1.08 15.20", "the path's end": "O84 15.99 1.00 12.26; O85 14.34 -1.92 12.29; O86 12.72 0.96 12.29; In97 9.25 -3.30 13.05; In101 12.55 -3.05 13.09; In102 14.39 0.01 13.16; In104 7.12 0.07 13.30; In111 10.96 0.25 13.36; F121 14.41 1.96 14.30; F122 8.97 -2.81 15.23; F123 16.05 -0.97 14.28; F126 10.00 -0.35 15.26; Al127 9.05 -1.42 16.21; Cl128 7.15 -0.44 16.05; Cl129 9.80 -1.79 18.11; Cl130 12.85 -0.93 14.93", "the deeper bound state": "O84 15.98 0.94 12.32; O85 14.27 -1.86 12.26; O86 12.62 0.94 12.27; In96 21.15 -6.36 13.04; In99 17.86 -0.01 13.08; In101 12.45 -2.99 13.08; In102 14.27 0.05 13.18; In103 17.84 -6.28 13.26; In110 15.77 -3.03 13.27; In111 10.81 0.17 13.45; F121 14.31 1.93 14.32; F122 12.60 -0.91 14.31; F123 19.37 -3.12 15.19; F124 18.06 -5.40 15.31; Al127 19.36 -4.59 16.07; Cl128 19.04 -4.34 18.10; Cl129 15.87 -1.04 14.94; Cl130 21.30 -5.48 15.62"}, "notes_on_the_results": {"doubts": ["The path's start lies 1.25 eV above the adsorbed complex. No path up to it was converged, so a higher saddle may lie there.", "At saddle 2 none of the step's own bonds is clearly forming or breaking: each is either well beyond a bond's length or little changed by the unstable mode, in which Cl128 moves most. So it's either a very loose saddle or that of another motion on the way, such as a group's turning. Values that rest on it are this path's, and a better path may lie lower.", "In the adsorbed complex, from which the barrier counts, the gas is bonded to In98, In110 and F124 and not to the reacting site. In r²SCAN+rVV10 1.25 eV of that value is its move from there to the path's start."]}, "run_times": ["search for a molecule's low forms with the learned potential OrbMol-v2, 2 runs (4 atoms): 10 to 14 s each on 8 vCPUs (AMD EPYC).", "search for the step's paths with the learned potential PET-MAD and D3(BJ), 2 runs (130 atoms): 4,932 to 6,092 s each on 16 vCPUs (AMD EPYC, Intel Xeon).", "r²SCAN+rVV10 relaxation, with the learned potential PET-MAD choosing the steps, 13 runs (126 to 130 atoms): 85 to 818 s each on 16 vCPUs (AMD EPYC, AMD EPYC 9755, Intel Xeon, Intel Xeon 6975P-C).", "r²SCAN+rVV10 single point, with a search for lower electronic states, 29 runs (126 to 130 atoms): 194 to 733 s each on 16 vCPUs (AMD EPYC, AMD EPYC 9755, Intel Xeon, Intel Xeon 6975P-C, Intel Xeon Platinum 8488C).", "r²SCAN+rVV10 relaxation of a molecule in the DFT code, with the learned potential PET-MAD choosing the steps, 4 runs (4 atoms): 17 to 62 s each on 8 vCPUs (AMD EPYC 9755, Intel Xeon).", "r²SCAN+rVV10 single point of a molecule in the DFT code, with a search for lower electronic states, 6 runs (4 atoms): 20 to 61 s each on 8 vCPUs (AMD EPYC, AMD EPYC 9755, Intel Xeon).", "r²SCAN+rVV10 search for saddles and their ends in the DFT code, with the learned potential PET-MAD choosing the steps, 2 runs (130 atoms): 4,651 to 11,786 s each on 16 vCPUs (AMD EPYC).", "rev-vdW-DF2 single point of a molecule in the DFT code, with a search for lower electronic states, 5 runs (4 atoms): 17 to 38 s each on 8 vCPUs (AMD EPYC, AMD EPYC 9755, Intel Xeon, Intel Xeon 6975P-C).", "RPBE single point of a molecule in the DFT code, with a search for lower electronic states, 5 runs (4 atoms): 8 to 16 s each on 8 vCPUs (AMD EPYC, AMD EPYC 9755, Intel Xeon 6975P-C).", "HSE06-D3(BJ) single point of a molecule in the DFT code, with a search for lower electronic states, 5 runs (4 atoms): 18 to 32 s each on 8 vCPUs (AMD EPYC, AMD EPYC 9755, Intel Xeon).", "ωB97M-V single point of a molecule in the DFT code, with a search for lower electronic states, 5 runs (4 atoms): 38 to 83 s each on 8 vCPUs (AMD EPYC, AMD EPYC 9755, Intel Xeon).", "rev-vdW-DF2 single point, with a search for lower electronic states, 4 runs (126 to 130 atoms): 131 to 337 s each on 16 vCPUs (AMD EPYC, AMD EPYC 9755).", "RPBE single point, with a search for lower electronic states, 4 runs (126 to 130 atoms): 143 to 276 s each on 16 vCPUs (AMD EPYC, AMD EPYC 9755).", "HSE06-D3(BJ) single point, with a search for lower electronic states, 2 runs (126 atoms): 31 to 32 s each on one H200.", "ωB97M-V single point, with a search for lower electronic states, 3 runs (126 atoms): 95 to 102 s each on one H200.", "rev-vdW-DF2 single points on 6 structures in the DFT code, with a search for lower electronic states, 2 runs (130 atoms): 1,062 to 1,643 s each on 16 vCPUs (AMD EPYC, Intel Xeon 6975P-C).", "RPBE single points on 6 structures in the DFT code, with a search for lower electronic states, 2 runs (130 atoms): 1,362 to 1,676 s each on 16 vCPUs (Intel Xeon, Intel Xeon 6975P-C).", "HSE06-D3(BJ) single points on 6 structures in the DFT code, with a search for lower electronic states, 2 runs (130 atoms): 199 to 235 s each on one H100.", "ωB97M-V single points on 6 structures in the DFT code, with a search for lower electronic states, 2 runs (130 atoms): 667 to 680 s each on one H100.", "r²SCAN+rVV10 force constants by finite differences in the DFT code, 14 runs (126 to 130 atoms): 1,274 to 6,643 s each on 16 vCPUs (AMD EPYC, AMD EPYC 9755, Intel Xeon, Intel Xeon 6975P-C, Intel Xeon Platinum 8259CL, Intel Xeon Platinum 8488C).", "r²SCAN+rVV10 force constants by finite differences in the DFT code, 3 runs (4 atoms): 72 to 134 s each on 8 vCPUs (AMD EPYC, AMD EPYC 9755, Intel Xeon).", "search for bound states with the learned potential PET-MAD and D3(BJ) (130 atoms): 307 s on 16 vCPUs (AMD EPYC).", "HSE06-D3(BJ) single point, with a search for lower electronic states, 2 runs (126 to 130 atoms): 37 to 38 s each on one H100.", "ωB97M-V single point, with a search for lower electronic states (130 atoms): 117 s on one H100.", "search for low forms with the learned potential PET-MAD and D3(BJ) (126 atoms): 1,019 s on 16 vCPUs (AMD EPYC).", "r²SCAN+rVV10 relaxation of a molecule in the DFT code, with the learned potential OrbMol-v2 choosing the steps, 2 runs (4 atoms): 14 to 15 s each on 16 vCPUs (AMD EPYC)."]}